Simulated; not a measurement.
{"formula": "Dy3BeCrS7", "space_group": "P6_3", "property": "electric field gradients and quadrupole couplings", "method": {"name": "r²SCAN", "program": "our DFT code", "known_error": "In our tests on 74 crystals, none a known magnet or with a U, 83 quadrupole couplings lay typically 10% from the measured ones, but small ones can be far off, and in four salts with nearly degenerate d orbitals Fe's Mössbauer splittings were mostly 1.6 to 3 times too large."}, "notes": ["The gradients are for atoms at rest. Vzz is the tensor's principal value of largest size. A coupling is the size of eQVzz/h, for the isotope's tabulated quadrupole moment Q (Stone, IAEA, INDC(NDS)-0833, 2021). A site's number counts its element's sites in the structure's order.", "The gradients are those of the magnetic state, whose order, uneven filling of the orbitals or slight distortion can give a site a gradient or an asymmetry that the structure's symmetry forbids. Where it makes a site's atoms differ, the largest is given. An NQR line leaves out the hyperfine field of that order, which would split it.", "Any hyperfine field from the 4f moments of Dy is left out.", "The remaining notes are on the crystal's structure and ground state.", "Dy is calculated as trivalent, with its 4f electrons held in the core, so their moment and levels are left out. Its PAW file is pslibrary's, regenerated with an added f projector that was set by agreement with VASP.", "r²SCAN can choose the wrong magnetic order, or give one to a crystal that really has none."], "caution": "The crystal's structure or ground state is in some doubt; see the notes after the results.", "values": {"sites": {"Dy": {"Vzz_1e21_V_per_m2": null}, "Be": {"Vzz_1e21_V_per_m2": 0.111, "asymmetry": 0.0, "isotope": "9Be", "quadrupole_coupling_size_MHz": 0.142, "highest_NQR_line_MHz": 0.071}, "Cr": {"Vzz_1e21_V_per_m2": -1.07, "asymmetry": 0.0, "isotope": "53Cr", "quadrupole_coupling_size_MHz": 3.87, "highest_NQR_line_MHz": 1.94}, "S1": {"Vzz_1e21_V_per_m2": 2.21, "asymmetry": 0.0, "Vzz_axis": "along c (towards a neighbouring Be)", "isotope": "33S", "quadrupole_coupling_size_MHz": 3.7, "highest_NQR_line_MHz": 1.85}, "S2": {"Vzz_1e21_V_per_m2": -3.87, "asymmetry": 0.29, "Vzz_axis": "at right angles to c", "isotope": "33S", "quadrupole_coupling_size_MHz": 6.49, "highest_NQR_line_MHz": 3.29}, "S3": {"Vzz_1e21_V_per_m2": 1.69, "asymmetry": 0.68, "Vzz_axis": "at 40° to its shortest bond (to Be)", "isotope": "33S", "quadrupole_coupling_size_MHz": 2.83, "highest_NQR_line_MHz": 1.52}}}, "structure": {"cell": {"a": 9.552, "c": 6.016}, "sites": [["Dy", "6c", 0.1552, 0.3949, 0], ["Be", "2b", "1/3", "2/3", 0.4127], ["Cr", "2a", 0, 0, 0.3301], ["S", "2b", "1/3", "2/3", 0.7629], ["S", "6c", 0.096, 0.2275, 0.5863], ["S", "6c", 0.1005, 0.5785, 0.2788]], "relaxed_in": "r²SCAN", "starting_structure": "a calculated one from the Materials Project"}, "ground_state": {"method": "r²SCAN", "program": "our DFT code", "energy_above_hull_meV_per_atom": 43, "magnetic_order_without_4f_moments": "antiferromagnetic"}, "notes_on_the_results": {"notes": ["In 10²¹ V/m², Vzz comes out as −8.6 (asymmetry 0.60) at Dy. That isn't given as a value, since the 4f electrons are frozen as a round shell, which leaves out their own gradient.", "By Löwdin's projections, S1's p orbital along the axis of Vzz holds 1.49 electrons, and the two across it 1.59 each on average; S2's p orbital along the axis of Vzz holds 1.64 electrons, and the two across it 1.55 each on average; S3's p orbital along the axis of Vzz holds 1.54 electrons, and the two across it 1.58 each on average. These counts move charge from anions to cations, so they compare only between sites with like neighbours, and to about 0.03 electron. In our tests an imbalance of under 0.2 electron followed the gradient poorly.", "The remaining notes are on the crystal's structure and ground state.", "Without a U, the gap in r²SCAN of a compound with moments on an open d shell can be several times too narrow."]}, "run_times": {"this_property": ["Our DFT code, r²SCAN single point with electric field gradients (24 atoms, 96 k-points, spin-polarised): 32 s on 16 vCPUs (AMD EPYC).", "Our DFT code, r²SCAN single point (24 atoms, 96 k-points, spin-polarised): 49 s on 16 vCPUs (AMD EPYC).", "Together these used 22 vCPU-minutes."]}}